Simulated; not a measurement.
{"formula": "Ag3AuS2", "space_group": "I4_132", "property": "Mössbauer parameters", "of": {"nucleus": "197Au"}, "method": {"name": "r²SCAN", "program": "dft", "known_error": "Those of linear gold(I) were 11 to 38% too small, and those of square-planar gold(III) up to 1.9 mm/s off, most of all where the measured one is near zero."}, "notes": ["Spin–orbit coupling is left out, which can move the gradients at and beside Au. In our tests it moved some heavy elements' by next to nothing, and Bi's in Bi₂Se₃ by over half.", "The remaining notes are on the crystal's structure and ground state.", "r²SCAN puts Cu's and Ag's filled d levels too high, so such a compound's gap is typically 0.6 to 1.1 eV too narrow, and can close."], "caution": "The crystal's structure or ground state is in some doubt; see the notes after the results.", "structure": {"cell": {"a": 9.775}, "sites": [["Ag", "24f", 0.3842, 0, 0.25], ["Au", "8a", 0.125, 0.125, 0.125], ["S", "16e", 0.2639, 0.2639, 0.2639]], "relaxed_in": "r²SCAN", "starting_structure": "a calculated one from the Open Quantum Materials Database"}, "values": {"sites": {"Au": {"isomer_shift_mm_per_s": null, "quadrupole_splitting_mm_per_s": -4.88, "Vzz_1e21_V_per_m2": -46.0, "asymmetry": 0, "Vzz_axis": "along ⟨111⟩ (towards a neighbouring S)"}}}, "ground_state": {"method": "r²SCAN", "program": "dft", "energy_above_hull_meV_per_atom": 6, "magnetic_order": "none"}, "notes_on_the_results": {"notes": ["The parameters are for atoms at rest. Velocities are for the γ ray of 77.3 keV. The splitting has the sign of eQVzz, for the ground level's tabulated quadrupole moment Q of +547 mb (Stone, IAEA, INDC(NDS)-0833, 2021).", "At Au the isomer shift comes out as +2.29 mm/s.", "By Löwdin's projections in the DFT code, Au's d orbitals hold 9.67 electrons, and dxy + dx²−y² − (dxz + dyz)/2 − dz² is +0.23, with z along the axis of Vzz. These counts move charge from anions to cations, so they compare only between sites with like neighbours, and to about 0.03 electron. A positive imbalance makes Vzz more positive, but uneven p orbitals, which aren't counted, often outweigh it.", "The isomer shift is against a source in Pt, from the density at the nucleus by a straight line that is fitted to the measured shifts of 12 sites. It misses those by nearly a fifth of their range, so the shift isn't given as a value.", "The remaining notes are on the crystal's structure and ground state.", "Learned potentials relaxed some other structures of this formula and put them higher, and DFT didn't calculate them, so one may still be lower."]}, "run_times": {"this_property": ["r²SCAN single point with electric field gradients (24 atoms, 5×5×5 k-mesh): 23 s on 4 vCPUs (Intel Xeon).", "r²SCAN single point (24 atoms, 5×5×5 k-mesh): 1.7 min on 4 vCPUs (Intel Xeon).", "Together these used 8.5 vCPU-minutes."]}}